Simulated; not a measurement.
{"formula": "CsCo2RhCl8", "space_group": "R-3", "property": "band gap", "method": {"name": "HSE06, without phonons or spin–orbit coupling", "program": "dft", "known_error": "In our tests on 44 magnetic insulators of 3d metals, HSE06 missed the measured gap, mostly an edge of absorption, by 0.7 eV on average, and was usually too wide."}, "notes": ["The least direct gap is taken within one spin.", "HSE06's band edges were sought on its k-mesh, at points where the ground state's bands lie at or near their edges, and where its own levels pointed to a narrower gap. So a place that symmetry doesn't fix is usually taken from those bands, and is only rough.", "Excitations within a partly filled d shell can absorb light far below this gap.", "Coordinates of k are in the reciprocal axes of the conventional cell.", "The remaining notes are on the crystal's structure and ground state.", "r²SCAN+U+rVV10 can choose the wrong magnetic order, or give one to a crystal that really has none."], "caution": "The crystal's structure or ground state is in some doubt; see the notes after the results.", "values": {"band_gap_eV": 3.01, "gap_type": "indirect", "valence_top_at": "Γ", "conduction_bottom_at": "zone-boundary point k = (0, 0.5, 1)", "least_direct_gap_eV": 3.08, "least_direct_gap_at": "near k = (0.57, −0.43, 0.75)", "sizes_of_the_largest_moments_within_atomic_spheres_μB": {"Co": 2.57}}, "structure": {"cell": {"a": 6.141, "c": 27.09}, "sites": [["Cs", "3a", 0, 0, 0], ["Co", "6c", 0, 0, 0.2383], ["Rh", "3b", 0, 0, 0.5], ["Cl", "6c", 0, 0, 0.3198], ["Cl", "18f", 0.0248, 0.3233, 0.5502]], "relaxed_in": "r²SCAN+U+rVV10 (U = 2.3 eV on Co)", "starting_structure": "a calculated one from the Alexandria database"}, "ground_state": {"method": "r²SCAN+U+rVV10", "program": "dft", "energy_above_hull_meV_per_atom": 65, "band_gap_eV": 1.91, "magnetic_order": "ferromagnetic", "kind_of_order_is_decided_in_this_method": false}, "notes_on_the_results": {"notes": ["Both edges belong to the minority spin.", "The remaining notes are on the crystal's structure and ground state.", "The magnetic order is undecided, since the lowest states are too close to rank with confidence."]}, "run_times": {"this_property": ["HSE06 single point with band energies (12 atoms, 32 k-points, bands at 2 k-points, spin-polarised): 84 s on 16 vCPUs (Intel Xeon)."]}}